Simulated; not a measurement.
{"formula": "V2O4(SO4)", "space_group": "Pnma", "property": "Bader charges", "method": {"name": "r²SCAN+rVV10, with Bader's analysis of the density", "program": "our DFT code", "known_error": "In our tests on over 100 crystals, our DFT code's and VASP's mean charges of an element differed by 0.01 e in the median, and by about 0.3 e at most, in perchlorates, where our DFT code's match a calculation with all the electrons."}, "notes": ["Sites are numbered by element in the order of the structure's list, and are given only where an element's atoms differ by 0.05 e or more.", "A Bader charge is not an oxidation state: in a salt it's usually smaller, and in an alloy it also counts how the atoms share the space.", "Our own script averages the atoms' charges, and gives any maximum of the density on a bond between two like atoms of a non-metal or metalloid to those atoms.", "The remaining notes are on the crystal's structure and ground state.", "The gap in r²SCAN+rVV10 is typically 20 to 30% too narrow, by our tests."], "caution": "The crystal's structure or ground state is in some doubt; see the notes after the results.", "structure": {"cell": {"a": 5.312, "b": 12.616, "c": 8.698}, "sites": [["V", "8d", 0.3339, 0.0442, 0.1196], ["S", "4c", 0.0459, 0.25, 1.003], ["O", "4c", -0.0824, 0.25, 0.86], ["O", "4c", 0.4079, 0.25, 0.3548], ["O", "8d", -0.0687, 0.5358, 0.7678], ["O", "8d", 0.237, 0.1564, 0.0023], ["O", "8d", 0.3248, 0.5634, 0.0186]], "relaxed_in": "r²SCAN+rVV10", "starting_structure": "a calculated one from the Materials Project"}, "values": {"mean_charges_e": {"V": 2.32, "S": 4.01, "O": -1.08}, "charges_of_unlike_sites_e": {"O1": -1.31, "O2": -1.36, "O3": -0.95, "O4": -1.24, "O5": -0.8}, "mean_basin_volumes_Å3": {"V": 7.2, "S": 3.6, "O": 15.8}}, "ground_state": {"method": "r²SCAN+rVV10", "program": "our DFT code", "energy_above_hull_meV_per_atom": 84, "magnetic_order": "none"}, "notes_on_the_results": {"notes": ["The remaining notes are on the crystal's structure and ground state.", "The crystal's relaxation moved far from the starting structure.", "The crystal's strongest bonds, judged by their lengths, formed chains before its relaxation, and now form a three-dimensional network."]}, "run_times": {"this_property": ["Our DFT code, r²SCAN+rVV10 single point with Bader charges (44 atoms, 60 k-points): 48 s on 16 vCPUs (Intel Xeon)."]}}